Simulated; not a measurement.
{"material": "amorphous Si₇₄B₂₁Zr₅ oxide", "nominal_atomic_percent": {"B": 7.25, "O": 65.46, "Si": 25.56, "Zr": 1.73}, "how_its_cells_were_made": "The learned potential PET-MAD-S 1.6 cooled 6 melts of about 101 atoms (starting temperature 4400 to 4500 K) at 120 K/ps, with its pressure corrected to DFT's, to 45% of their starting temperature, and then to 300 K in a few ps. VASP, in r²SCAN+rVV10 without spin, then relaxed each glass's atoms and volume at 0 K. Springs kept the hot anions from pairing. So fast a quench leaves more disorder than a real glass has, and the composition may really crystallise or unmix.", "cell": "Number 4 of 6. One cell's values scatter about the glass's.", "atoms_in_the_cell": {"B": 8, "O": 68, "Si": 26, "Zr": 2}, "structure": {"method": "A learned potential's quench, last relaxed in r²SCAN+rVV10 by our DFT code.", "cubic_cell_side_angstrom": 11.958, "positions_angstrom": {"B": [[8.71, 1.42, 7.54], [0.52, 6.69, 2.19], [11.64, 9.97, 6.52], [7.17, 0.53, 11.53], [2.71, 7.42, 6.41], [1.87, 2.62, 1.29], [3.45, 1.32, 2.75], [3.91, 9.32, 0.83]], "O": [[0.54, 2.76, 0.88], [10.2, 7.42, 11.56], [8.2, 10.01, 5.77], [4.26, 11.43, 6.05], [5.53, 2.64, 9.27], [2.78, 6.54, 5.37], [0.74, 7.39, 1.04], [2.02, 8.12, 10.78], [1.6, 7.55, 7.2], [6.29, 11.24, 4.07], [0.17, 6.55, 5.28], [11.14, 2.93, 4.88], [7.26, 5.27, 8.25], [11.22, 8.67, 6.6], [5.77, 6.51, 6.35], [2.86, 2.95, 8.48], [1.27, 3.91, 10.62], [10.28, 4.08, 8.74], [8.7, 10.34, 8.44], [8.5, 0.35, 6.75], [6.05, 8.6, 7.88], [6.85, 7.11, 10.01], [4.51, 8.15, 9.96], [2.54, 5.82, 0.07], [10.89, 2.47, 10.67], [2.87, 3.3, 0.64], [2.23, 1.84, 2.36], [6.15, 1.5, 5.33], [8.3, 2.84, 10.0], [3.74, 1.17, 4.09], [6.72, 9.7, 10.1], [3.86, 4.36, 10.36], [4.7, 4.75, 7.9], [11.13, 4.88, 11.69], [3.76, 8.3, 6.63], [4.38, 0.87, 1.86], [7.8, 2.43, 7.38], [10.63, 10.89, 6.62], [6.55, 4.5, 10.73], [0.99, 10.29, 6.35], [8.88, 5.56, 10.4], [3.69, 9.98, 11.59], [9.77, 1.5, 8.4], [1.45, 4.32, 4.63], [7.81, 0.06, 10.39], [8.45, 2.7, 4.89], [11.11, 6.38, 7.73], [4.03, 2.02, 6.51], [5.94, 8.88, 5.23], [0.22, 4.2, 6.95], [7.09, 11.74, 0.7], [2.33, 0.44, 7.87], [7.91, 8.2, 0.82], [1.45, 2.14, 6.16], [1.57, 6.45, 3.04], [9.52, 4.59, 3.55], [8.9, 7.13, 3.17], [9.1, 5.51, 1.12], [9.69, 4.65, 6.21], [7.67, 9.39, 3.25], [11.26, 6.2, 2.5], [9.9, 9.17, 1.63], [6.44, 4.07, 5.98], [2.89, 9.95, 9.0], [4.74, 9.85, 1.76], [3.3, 8.12, 1.1], [6.59, 1.78, 11.52], [9.23, 9.81, 10.95]], "Si": [[5.41, 8.06, 6.5], [4.61, 0.95, 5.44], [6.73, 2.91, 10.36], [9.36, 8.69, 0.14], [8.13, 10.48, 9.95], [1.49, 5.93, 4.56], [9.84, 5.84, 11.66], [9.71, 3.71, 4.88], [9.81, 2.72, 9.48], [3.23, 9.09, 10.29], [10.77, 4.82, 7.42], [7.38, 5.6, 9.85], [2.62, 1.9, 7.28], [7.03, 9.92, 4.65], [11.91, 3.47, 11.47], [9.7, 5.84, 2.59], [6.03, 8.38, 9.49], [6.07, 5.13, 7.13], [0.05, 7.28, 6.73], [8.56, 8.46, 2.32], [0.58, 3.35, 5.61], [2.15, 7.36, 0.25], [4.24, 3.63, 8.98], [2.64, 4.36, 11.38], [7.16, 2.63, 5.88], [9.04, 10.8, 6.91]], "Zr": [[2.75, 10.65, 7.17], [5.76, 11.46, 2.14]]}}, "density": {"method": "The volume that VASP's r²SCAN+rVV10 gave after the learned potential's quench.", "known_error": "It was 4% from the measured density (root mean square) in 45 oxide glasses and dense films.", "caution": "Some of these results are doubtful; see the notes after them.", "g_per_cm3": 2.03, "notes_on_the_results": {"caution": ["In this cell, 13% of the volume lies over 2.2 Å from any atom, where another cell of this glass has 3%. Such holes can put the density, the conductivity and the dielectric constants far under a dense film's."]}}, "thermal_conductivity": {"method": "Calculated by the harmonic theory of Allen and Feldman, in r²SCAN+rVV10 without spin, by our plane-wave PAW DFT code. That relaxed the cell's atoms again at its volume, to 0.003 eV/Å, and found its force constants by perturbation theory, at 500 eV and Γ. They were interpolated to 4×4×4 wavevectors, with the long-ranged forces of the Born charges. A mode's diffusivity sums its couplings to the others by the heat flux, and we gave that sum's delta function a Gaussian's standard deviation of 1.5 meV, which is four spacings of the lower half of the modes. The modes have Bose–Einstein statistics, and the structure is frozen at every temperature. Anharmonicity, the long free paths of sound waves, any electrons' heat and a film's interfaces are left out.", "known_error": "It usually reads low, and it failed its check on films. For about 55 bulk oxide glasses at room temperature, it gave a median 0.8 of the measured value, and 0.65 to 1.1 for eight in ten. About a quarter of those were measured as diffusivities, which we multiplied by our own heat capacities. For 19 oxide and nitride films the median was 0.8 too, but that range was 0.5 to 1.6, and it predicted the changes between one laboratory's films no better than assuming none. In–Zn and In–Ga–Zn oxides read 0.45 to 0.75, and no oxide of Hf or Zr could be checked. Other temperatures are nearly unchecked, and the cold values can be much lower still, as Si₃N₄'s was at 100 K.", "at_300_k_w_per_m_k": 0.634, "along_x_y_and_z_at_300_k_w_per_m_k": [0.686, 0.539, 0.677], "by_temperature_w_per_m_k": {"100 K": 0.334, "150 K": 0.448, "200 K": 0.529, "250 K": 0.588, "300 K": 0.634, "400 K": 0.699, "500 K": 0.742, "600 K": 0.77}}, "dielectric_response": {"method": "Perturbation theory in r²SCAN+rVV10 by our DFT code, on a shifted 2×2×2 mesh, with the ions' part from the harmonic modes at Γ. One soft mode can dominate that part in a cell.", "known_error": "These weren't themselves checked against measurements. In 356 oxide cells both constants were a median 2% above those of a method in VASP, whose static constant erred by about 25% against measured oxides. That one was 1.6 to 1.8 times too high for five of nine films with much La or Zr, and only 0.4 to 0.6 of the four highest measured constants, those of Nb₂O₅, SrTa₂O₆, LaLuO₃ and a bismuth borate.", "electronic_dielectric_constant": 2.07, "static_dielectric_constant": 3.74, "mean_born_charges_e": {"B": 2.22, "O": -1.6, "Si": 3.18, "Zr": 4.01}}, "run_times": ["r²SCAN+rVV10 relaxation, perturbation theory with a field and Allen–Feldman sums in our DFT code (104 atoms): 730 s on 16 vCPUs (AMD EPYC)."]}